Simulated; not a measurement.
{"formula": "Ta8Nb3W2", "space_group": "P-1", "property": "electric field gradients and quadrupole couplings", "method": {"name": "r²SCAN", "program": "dft", "known_error": "In our tests on 74 crystals, 83 quadrupole couplings of various elements lay typically 10% from the measured ones, and within 25% four times in five, though small ones can be far off."}, "notes": ["The gradients are for atoms at rest. Vzz is the tensor's principal value of largest size. A coupling is the size of eQVzz/h, for the isotope's tabulated quadrupole moment Q (Stone, IAEA, INDC(NDS)-0833, 2021). A site's number counts its element's sites in the structure's order.", "Spin–orbit coupling is left out, which can move the gradients at and beside Ta and W. In our tests it moved some heavy elements' by next to nothing, and Bi's in Bi₂Se₃ by over half.", "We haven't compared a gradient at W with measurement, so the known error doesn't cover it."], "caution": "Some of these results are doubtful; see the notes after them.", "values": {"sites": {"Ta1": {"Vzz_1e21_V_per_m2": 3.94, "asymmetry": 0.74, "isotope": "181Ta", "quadrupole_coupling_size_MHz": 302, "highest_NQR_line_MHz": 60.9}, "Ta2": {"Vzz_1e21_V_per_m2": 5.72, "asymmetry": 0.31, "isotope": "181Ta", "quadrupole_coupling_size_MHz": 438, "highest_NQR_line_MHz": 93.0}, "Ta3": {"Vzz_1e21_V_per_m2": 3.24, "asymmetry": 0.53, "isotope": "181Ta", "quadrupole_coupling_size_MHz": 248, "highest_NQR_line_MHz": 51.7}, "Ta4": {"Vzz_1e21_V_per_m2": -5.52, "asymmetry": 0.26, "isotope": "181Ta", "quadrupole_coupling_size_MHz": 423, "highest_NQR_line_MHz": 90.0}, "Nb1": {"Vzz_1e21_V_per_m2": 2.65, "asymmetry": 0.61, "Vzz_axis": "towards a neighbouring Nb", "isotope": "93Nb", "quadrupole_coupling_size_MHz": 20.5, "highest_NQR_line_MHz": 3.32}, "Nb2": {"Vzz_1e21_V_per_m2": 1.76, "asymmetry": 0.97, "Vzz_axis": "at 23° to its shortest bond (to Nb)", "isotope": "93Nb", "quadrupole_coupling_size_MHz": 13.6, "highest_NQR_line_MHz": 2.09}, "W": {"Vzz_1e21_V_per_m2": -2.91, "asymmetry": 0.61}}}, "structure": {"cell": {"a": 5.439, "b": 5.446, "c": 8.03, "alpha": 104.19, "beta": 89.77, "gamma": 95.6}, "sites": [["Ta", "2i", 0.0698, 0.8527, 0.3137], ["Ta", "2i", 0.165, 0.6825, 0.6128], ["Ta", "2i", 0.3161, 0.3869, 0.2377], ["Ta", "2i", 0.4565, 0.0868, 0.8448], ["Nb", "1a", 0, 0, 0], ["Nb", "2i", 0.2244, 0.5442, 0.9255], ["W", "2i", 0.3868, 0.2241, 0.5369]], "relaxed_in": "r²SCAN", "starting_structure": "a calculated one from the Alexandria database"}, "ground_state": {"method": "r²SCAN", "program": "dft", "energy_above_hull_meV_per_atom": 5, "magnetic_order": "none"}, "notes_on_the_results": {"notes": ["At Nb1, a coarser mesh of k-points changes the gradient by 6%.", "At Nb2, a coarser mesh of k-points changes the gradient by 8%.", "By Löwdin's projections, Nb1's d orbitals hold 4.46 electrons, and dxy + dx²−y² − (dxz + dyz)/2 − dz² is 0.00, with z along the axis of Vzz; Nb2's d orbitals hold 4.47 electrons, and dxy + dx²−y² − (dxz + dyz)/2 − dz² is 0.00, with z along the axis of Vzz. These counts move charge from anions to cations, so they compare only between sites with like neighbours, and to about 0.03 electron. A positive imbalance makes Vzz more positive, but uneven p orbitals, which aren't counted, often outweigh it.", "At Ta1, Ta2, Ta3, Ta4 and W, a coarser mesh of k-points may change the gradient by up to a quarter, or by 0.04 × 10²¹ V/m² where it is small.", "Where the asymmetry is near 1, Vzz's sign and axis say little."]}, "run_times": {"this_property": ["r²SCAN single point with electric field gradients, 2 runs (13 atoms): 22 s (400 k-points) and 43 s (864 k-points) on 16 vCPUs (AMD EPYC).", "r²SCAN single point (13 atoms, 400 k-points): 34 s on 16 vCPUs (AMD EPYC).", "Together these used 26 vCPU-minutes."]}}